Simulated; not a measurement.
{"material": "amorphous Ge₂₆As₁₉Sn₅Te₅₀", "nominal_atomic_percent": {"As": 19.0, "Ge": 26.0, "Sn": 5.0, "Te": 50.0}, "how_its_cells_were_made": "A learned potential (a NEP) cooled 6 melts of about 100 atoms (starting temperature 1200 K) at 0.7 K/ps, under 0.3 GPa, and another, PET-MAD, annealed them. VASP, in r²SCAN+rVV10 without spin, then relaxed each glass's atoms and volume at 0 K. The melts were cooled under a load, which was chosen to bring six trial glasses near their measured densities. So fast a quench leaves more disorder than a real glass has, and the composition may really crystallise or unmix.", "cell": "Number 2 of 6. One cell's values scatter about the glass's.", "atoms_in_the_cell": {"As": 20, "Ge": 27, "Sn": 5, "Te": 52}, "structure": {"method": "A learned potential's quench, last relaxed in r²SCAN+rVV10 by our DFT code.", "cubic_cell_side_angstrom": 14.881, "positions_angstrom": {"As": [[11.03, 3.41, 7.49], [2.25, 8.56, 7.51], [1.1, 3.99, 8.89], [12.77, 1.69, 7.9], [2.86, 6.08, 1.63], [14.38, 3.14, 6.67], [7.0, 7.8, 10.55], [0.62, 10.32, 11.25], [12.23, 7.57, 14.13], [8.0, 7.12, 14.81], [5.66, 12.41, 13.12], [6.08, 2.07, 4.21], [10.48, 6.66, 2.86], [0.15, 2.39, 4.4], [4.88, 5.41, 12.95], [4.43, 1.55, 12.51], [1.27, 7.98, 1.34], [12.49, 8.05, 3.31], [12.75, 4.98, 6.42], [13.71, 5.06, 1.04]], "Ge": [[2.11, 2.06, 11.8], [4.42, 7.08, 7.94], [1.28, 2.34, 0.84], [4.69, 14.13, 11.56], [5.44, 3.46, 0.37], [7.13, 9.67, 7.14], [7.81, 1.59, 9.82], [8.49, 13.5, 12.67], [12.21, 0.07, 6.11], [10.95, 9.17, 12.71], [3.63, 2.0, 1.63], [13.91, 13.0, 8.88], [14.25, 0.07, 4.63], [9.22, 3.33, 1.88], [10.38, 6.4, 0.36], [1.17, 12.09, 7.3], [5.76, 13.75, 0.33], [1.86, 13.1, 13.41], [9.66, 10.37, 4.96], [2.39, 7.73, 5.24], [5.81, 9.33, 4.86], [10.55, 14.49, 9.59], [14.09, 2.9, 2.16], [8.19, 0.72, 6.82], [9.11, 8.58, 8.23], [2.28, 9.15, 3.21], [14.47, 6.75, 2.65]], "Sn": [[13.3, 6.57, 10.53], [3.5, 12.62, 4.07], [4.62, 1.81, 7.9], [9.46, 11.05, 1.25], [11.87, 11.76, 12.15]], "Te": [[5.58, 3.01, 10.68], [13.34, 10.46, 9.71], [4.47, 7.24, 10.96], [8.64, 0.77, 2.09], [1.62, 14.4, 5.92], [14.29, 11.08, 5.53], [0.83, 11.33, 3.17], [12.41, 1.18, 1.19], [10.11, 0.95, 4.82], [7.69, 6.27, 8.46], [0.31, 1.26, 13.53], [5.74, 9.91, 9.37], [4.86, 6.83, 4.87], [1.87, 4.62, 11.4], [1.57, 1.3, 9.37], [14.15, 14.11, 2.13], [2.41, 13.26, 10.64], [8.08, 8.87, 3.49], [6.31, 14.21, 9.52], [0.56, 7.78, 11.88], [4.57, 10.13, 2.49], [3.17, 4.58, 7.4], [3.53, 10.94, 13.59], [14.6, 11.34, 13.5], [3.37, 14.22, 1.35], [10.65, 7.59, 10.64], [7.53, 5.32, 12.96], [12.42, 9.43, 1.11], [11.03, 8.69, 6.46], [11.64, 12.76, 7.39], [9.46, 12.11, 10.48], [0.84, 5.69, 4.68], [7.02, 4.71, 2.22], [3.51, 2.76, 4.13], [12.83, 14.33, 11.06], [14.0, 6.84, 7.84], [3.53, 10.75, 6.63], [6.94, 1.28, 14.68], [11.17, 11.89, 3.55], [5.88, 14.66, 5.52], [8.41, 9.37, 13.45], [10.61, 3.98, 10.0], [1.24, 4.86, 14.76], [9.39, 1.04, 11.92], [6.99, 3.21, 6.44], [8.12, 11.95, 6.38], [13.14, 3.85, 11.21], [7.11, 12.64, 2.21], [10.61, 13.21, 14.39], [4.36, 7.3, 14.71], [10.95, 4.18, 3.68], [10.51, 3.86, 14.53]]}}, "density": {"method": "The volume that VASP's r²SCAN+rVV10 gave after the learned potential's quench.", "known_error": "It was about 4% under the measured density in 32 chalcogenide glasses and films.", "g_per_cm3": 5.39}, "thermal_conductivity": {"method": "Calculated by the harmonic theory of Allen and Feldman, in r²SCAN+rVV10 without spin, by our plane-wave PAW DFT code. That relaxed the cell's atoms again at its volume, to 0.003 eV/Å, and found its force constants by perturbation theory, at 300 eV and Γ. They were interpolated to 4×4×4 wavevectors. The long-ranged forces of the Born charges are left out in this cell, where the filled and empty levels at that k-point, which may be a defect's, lie within 0.5 eV, and the levels there are smeared by 0.05 eV. A mode's diffusivity sums its couplings to the others by the heat flux, and we gave that sum's delta function a Gaussian's standard deviation of 0.31 meV, which is four spacings of the lower half of the modes. The modes have Bose–Einstein statistics, and the structure is frozen at every temperature. Anharmonicity, the long free paths of sound waves, any electrons' heat and a film's interfaces are left out.", "known_error": "It usually reads low, and it failed its check on changes. For about 35 chalcogenide glasses and films at room temperature, it gave a median of about 0.75 of the measured value, and 0.6 to 1.15 for eight in ten. Most bulk selenides read about 0.7, as did Ge₂Sb₂Te₅, the best-measured film, while one laboratory's films and two Te-rich glasses mostly read high. It followed the changes among bulk Ge–Ga–Se glasses, but among like tellurides it did worse than assuming none. Other temperatures are unchecked, and many such glasses soften or crystallise below 600 K.", "at_300_k_w_per_m_k": 0.135, "along_x_y_and_z_at_300_k_w_per_m_k": [0.14, 0.125, 0.14], "by_temperature_w_per_m_k": {"100 K": 0.126, "150 K": 0.131, "200 K": 0.133, "250 K": 0.134, "300 K": 0.135, "400 K": 0.136, "500 K": 0.136, "600 K": 0.136}}, "run_times": ["r²SCAN+rVV10 relaxation, perturbation theory and Allen–Feldman sums in our DFT code (104 atoms): 2,798 s on 16 vCPUs (AMD EPYC)."]}